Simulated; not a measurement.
{"formula": "AlWO4", "space_group": "C2/m", "property": "point defect", "of": {"defect": "S on O's site", "site": ["O", "4i", 0.3851, 0, 0.2226]}, "method": {"name": "r²SCAN supercell at one k-point, searched from several starting structures in PBEsol, corrected for its size, and set against HSE06's band edges", "program": "VASP 6.6.1, with our DFT code for the band edges and the permittivity, and pydefect 0.10.1 for the correction", "known_error": "This sort of defect wasn't checked systematically, but donors' levels deeper than 0.1 eV were 0.4 eV from measured ones on average, and anion vacancies' 0.6 eV; formation energies were 0.5 eV off for Schottky and Frenkel pairs, nearly all in halides, and a like calculation of neutral oxygen vacancies was 0.8 eV off."}, "notes": ["O₂ is taken as no richer than at 1000 K and 1 bar, and all else is at 0 K.", "An electron that might trap itself beside it wasn't sought. Only the nearest neighbours are listed, so longer bonds may be left out.", "The remaining notes are on the crystal's structure and ground state.", "The gap in r²SCAN is typically 20 to 30% too narrow, by our tests."], "caution": "Some of these results are doubtful; see the notes after them.", "structure": {"cell": {"a": 9.112, "b": 5.72, "c": 4.56, "beta": 92.32}, "sites": [["Al", "4i", 0.2395, 0, 0.511], ["W", "4g", 0, 0.2721, 0], ["O", "4i", 0.0978, 0, 0.8001], ["O", "4i", 0.3851, 0, 0.2226], ["O", "8j", 0.1503, 0.2539, 0.3021]], "relaxed_in": "r²SCAN", "starting_structure": "a measured one from the Crystallography Open Database"}, "values": {"host_band_gap_eV": 2.34, "stable_charges": [0], "further_charges_may_be_stable": true, "transition_levels": [], "formation_energy_with_fermi_level_at_valence_band_top_eV": {"0": 2.9}, "formation_energy_with_fermi_level_in_mid_gap_eV": 2.9, "growth_for_these_energies": {"favours_the_defect": "most", "chemical_potentials_from_elements_at_0_K_eV": {"S": -0.78, "O": -2.72}, "in_equilibrium_with": ["solid Al₂O₃ from the Materials Project", "solid W₁₇O₄₇ from the Materials Project", "solid WS₂ from the Materials Project"]}}, "ground_state": {"method": "r²SCAN", "program": "our DFT code", "energy_above_hull_meV_per_atom": 0, "magnetic_order": "none"}, "notes_on_the_results": {"notes": ["Charges from +2 to −2 were calculated, in a supercell of 96 atoms whose images lie 10.8 Å apart. There, at one mean-value k-point, away from Γ, VASP relaxed 16 defect structures with PBEsol, and then, with r²SCAN, the best at each charge that the defect held. A relaxation stops, often at its first step in the second functional, once it is predicted to gain under 4 meV more in the first or 8 meV in the second, and that gain is counted. One that runs out of steps may have up to 50 meV left. The size correction (after Kumagai and Oba) uses a static permittivity of 9 to 31 by axis. Of three sites it is on the one that is lowest at a charge of 0, by 0.47 and 1.44 eV in PBEsol. Its other charges were started only there, and on another site its levels may differ.", "Aligned by the mean electrostatic potential, HSE06's valence-band top lies 0.64 eV below r²SCAN's, and its conduction-band bottom 0.28 eV above r²SCAN's, whose gap is 1.41 eV with the supercell's settings. These values leave out spin–orbit coupling, which narrows the ground state's gap by 0.02 eV. Unless it is said below, a deep level stays put while those edges move, so its depth changes by that edge's shift.", "At a charge of 0, it has 1 Al at 2.15 Å and 2 W at 2.17 Å, where O had 1 Al at 1.91 Å and 2 W at 1.98 Å. At a charge of +2, it has 1 Al at 2.17 Å, 2 W at 2.17 Å and 4 O at 2.64 Å, where O had 1 Al at 1.91 Å, 2 W at 1.98 Å and 4 O at 2.62 Å.", "The following capture's numbers are only for information, and aren't settled, since the energy of one of its two charges isn't. At a charge of +2 the defect can capture an electron from the conduction-band bottom, which frees 1.22 eV. The atoms then move, by 2.2 amu^½ Å in mass-weighted distance, and give 0.86 eV to phonons, so the emission peaks at 0.36 eV. Of that relaxation, 0.23 eV is the correction for the cell's size, mostly for the ions' polarisation beyond it. The motion and its forces are only those within the cell. By the forces that set off that motion, the phonons' mean energy is 24 meV, and so the Huang–Rhys factor is 36. That makes the band 0.34 eV wide at half its height in the cold, and 0.51 eV at 300 K. The two states' parabolas cross 0.04 eV up, which is the classical barrier to capture without light. Any error in HSE06's gap passes into these energies. This capture is at the level (+2/+1), 1.12 eV above the valence-band top and 1.22 eV below the conduction-band bottom. That isn't among the levels above, since the state at a charge of +1 misses being stable by 0.08 eV where it comes nearest. In that state, with one unpaired electron and 74% of the atoms' spin on two W, it has 1 Al at 2.16 Å and 2 W at 2.17 Å, where O had 1 Al at 1.91 Å and 2 W at 1.98 Å.", "Not every starting structure settled in the search for a distortion that traps a hole at a charge of 0, so a lower state at a charge of +1 may have been missed.", "These further numbers aren't settled. At a charge of +1 the search for a trapped hole found one that is bound by 0.93 eV, but its level reached the gap's other edge, where this method can't follow it. The distortion that traps the hole costs 0.77 eV, so that its light would peak at 0.64 eV.", "At a charge of +2, but for the move of the valence-band top to HSE06's, holes are bound hardly more deeply than in the perfect crystal, if at all, and may lie on the host. So that charge isn't counted. Whether a charge more positive than 0 is stable isn't known, since that turns on an energy that this method can't give.", "These numbers aren't settled, and are only for information. With the Fermi level at the valence-band top, the formation energy came out at 0.82 eV at a charge of +2 and 1.94 eV at +1. Counted from the valence-band top, the runs put the level (+2/0) at 1.04 eV."]}, "run_times": {"this_property": ["Our DFT code, r²SCAN single point (12 atoms, 80 k-points): 4 s on 4 vCPUs (AMD EPYC).", "Our DFT code, HSE06 single point with band energies (12 atoms, 126 k-points, bands at 4 k-points): 43 s on 16 vCPUs (AMD EPYC).", "Our DFT code, r²SCAN single point with band energies (12 atoms, 189 k-points, bands at 4 k-points): 7 s on 4 vCPUs (AMD EPYC).", "Our DFT code, r²SCAN DFPT Γ-point phonons, permittivity and Born charges with their ground state (12 atoms, 192 k-points, 256-point k-mesh for the field's response in a reduced basis): 5.9 min on 16 vCPUs (AMD EPYC).", "pydefect, finite-size charge corrections, 31 runs: 2 to 5 s each on 4 vCPUs (AMD EPYC), summing to 83 s.", "Its runs, timed or not, include those on the perfect crystal, and any on an element, but not those behind its hull of competing phases."]}}